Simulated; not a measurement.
{"formula": "CsMgH3", "space_group": "R-3m", "property": "refractive index and optical absorption", "method": {"name": "r²SCAN by independent particles, moved to HSE06's gap, without excitons, local fields, phonons or spin–orbit coupling", "program": "dft", "known_error": "In our tests on 54 crystals with direct gaps over 1.2 eV, it missed the refractive index measured below the gap by 3% on average, while Abbe numbers were about a quarter too high, and absorption near the edge was often only half the measured."}, "notes": ["The onsets share the error of HSE06's gap. In our tests on 150 semiconductors to which it gave 1 to 4 eV, HSE06 missed the measured gap by 0.3 eV on average, and was up to about 1 eV too narrow in ionic ones.", "Coordinates of k are in the reciprocal axes of the conventional cell.", "The remaining notes are on the crystal's structure and ground state.", "The measured crystal that matches it was made under high pressure, and may be only metastable at normal pressure.", "The gap in r²SCAN is typically 20 to 30% too narrow, by our tests."], "values": {"refractive_index_at_long_wavelengths": 1.81, "electronic_permittivity": 3.29, "refractive_index_at_589_nm": 1.86, "birefringence_at_long_wavelengths": 0.003, "birefringence_at_589_nm": 0.003, "abbe_number": 24, "onset_of_direct_absorption_at_1_per_μm_eV": 4.44, "onset_above_band_gap_eV": 0.76, "onset_of_direct_absorption_at_10_per_μm_eV": 5.3, "direct_absorption_at_589_nm_per_μm": 0, "efficiency_of_an_ideal_solar_cell_0.5_μm_thick_by_direct_absorption_percent": 0.0}, "structure": {"cell": {"a": 6.232, "c": 22.249}, "sites": [["Cs", "3a", 0, 0, 0], ["Cs", "6c", 0, 0, 0.2132], ["Mg", "3b", 0, 0, 0.5], ["Mg", "6c", 0, 0, 0.3791], ["H", "9e", 0.5, 0, 0], ["H", "18h", 0.1362, 0.8638, 0.5591]], "relaxed_in": "r²SCAN", "starting_structure": "a measured one, of the deuterated compound, from the Crystallography Open Database"}, "ground_state": {"method": "r²SCAN", "program": "dft", "energy_above_hull_meV_per_atom": 0, "magnetic_order": "none"}, "notes_on_the_results": {"notes": ["Every transition is moved up by 0.45 eV, which makes the least direct gap 4.27 eV, as in HSE06. The band gap in HSE06 is 3.67 eV, and without phonons nothing is absorbed between the two.", "The transition across r²SCAN's least direct gap, at the zone-boundary point k = (0, 0, 1.5), is forbidden or nearly so: its Kane energy 2|p|²/m is under 0.01 eV. The first transition at that point whose mean Kane energy is 1 eV or more lies 0.38 eV higher.", "Some polarisation reaches 1 per μm at 4.36 eV, and at 5.02 eV all of them do, a spread of 0.66 eV. By axis, it is first reached at 4.36 eV across c and 5.02 eV along c.", "Up to 11 eV, the mean ε₂, smoothed, has a peak of 7.5 at 6.6 eV."]}, "run_times": {"this_property": ["HSE06 single point with band energies (15 atoms, 25 k-points, bands at 2 k-points): 11 s on 16 vCPUs (AMD EPYC).", "r²SCAN single point with independent-particle optics, 2 runs (15 atoms, 108 k-points): 8 s (1 k-point for the optics, 29 empty bands) and 4.0 min (51 empty bands) on 4 vCPUs (AMD EPYC).", "Together these used 20 vCPU-minutes."]}}